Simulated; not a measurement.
{"formula": "K2NaSbCl6", "space_group": "P2_1/c", "property": "Bader charges", "method": {"name": "r²SCAN+rVV10, with Bader's analysis of the density", "program": "our DFT code", "known_error": "In our tests on over 100 crystals, our DFT code's and VASP's mean charges of an element differed by 0.01 e in the median, and by about 0.3 e at most, in perchlorates, where our DFT code's match a calculation with all the electrons."}, "notes": ["A Bader charge is not an oxidation state: in a salt it's usually smaller, and in an alloy it also counts how the atoms share the space.", "Our own script averages the atoms' charges, and gives any maximum of the density on a bond between two like atoms of a non-metal or metalloid to those atoms.", "The values leave out spin–orbit coupling.", "The remaining notes are on the crystal's structure and ground state.", "The gap of a halide in r²SCAN+rVV10 is typically 25 to 35% too narrow, by our tests.", "With spin–orbit coupling a gap in r²SCAN+rVV10 is usually too narrow, so it needn't be nearer the real one than the gap without."], "caution": "The crystal's structure or ground state is in some doubt; see the notes after the results.", "structure": {"cell": {"a": 7.071, "b": 7.582, "c": 12.541, "beta": 124.98}, "sites": [["K", "4e", 0.2787, 0.0826, 0.7492], ["Na", "2a", 0, 0, 0], ["Sb", "2d", 0.5, 0, 0.5], ["Cl", "4e", 0.1457, 0.0272, 0.2531], ["Cl", "4e", 0.2443, 0.688, 0.0521], ["Cl", "4e", 0.3716, 0.2013, 0.053]], "relaxed_in": "r²SCAN+rVV10", "starting_structure": "a calculated one from the Open Quantum Materials Database"}, "values": {"mean_charges_e": {"K": 0.87, "Na": 0.88, "Sb": 1.71, "Cl": -0.72}, "mean_basin_volumes_Å3": {"K": 21.2, "Na": 9.0, "Sb": 18.3, "Cl": 34.2}}, "ground_state": {"method": "r²SCAN+rVV10", "program": "our DFT code", "energy_above_hull_meV_per_atom": 14, "magnetic_order": "none"}, "notes_on_the_results": {"notes": ["The remaining notes are on the crystal's structure and ground state.", "Learned potentials relaxed some other structures of this formula and put them higher, and DFT didn't calculate them, so one may still be lower."]}, "run_times": {"this_property": ["Our DFT code, r²SCAN+rVV10 single point with Bader charges (20 atoms, 72 k-points): 13 s on 16 vCPUs (AMD EPYC)."]}}